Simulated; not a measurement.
{"formula": "Bi10O12(SeO4)3", "space_group": "C2", "property": "point defect", "of": {"defect": "interstitial Li"}, "method": {"name": "HSE06 supercell at one k-point, with the atoms held where r²SCAN left them after a search in PBEsol, and corrected for its size", "program": "VASP 6.6.1, with our DFT code for the band gap and the permittivities, and pydefect 0.10.1 for the correction"}, "notes": ["Charges from +1 to −1 were calculated, in a supercell of 74 atoms whose images lie 10.2 Å apart. There, at one mean-value k-point, away from Γ, VASP relaxed seven defect structures with PBEsol, and then, with r²SCAN, the best at each charge that the defect held. A relaxation stops, often at its first step in the second functional, once it is predicted to gain under 4 meV more in the first or 8 meV in the second, and that gain is counted. One that runs out of steps may have up to 50 meV left. The size correction (after Kumagai and Oba) uses a static permittivity of 20 to 44 by axis.", "Only its likeliest places were calculated, so a lower one may have been missed. Only the nearest neighbours are listed, so longer bonds may be left out.", "In such a compound of Bi, HSE06's gap may be too wide as well as too narrow, and the levels' depths err with it.", "The remaining notes are on the crystal's structure and ground state.", "With spin–orbit coupling a gap in r²SCAN is usually too narrow, so it needn't be nearer the real one than the gap without."], "caution": "Some of these results are doubtful; see the notes after them.", "structure": {"cell": {"a": 23.791, "b": 5.706, "c": 8.502, "beta": 97}, "sites": [["Bi", "4c", 0.0347, 0, 0.3156], ["Bi", "4c", 0.077, 0.4985, 0.5877], ["Bi", "4c", 0.1463, 0.4959, 0.2398], ["Bi", "4c", 0.1933, 0.9236, 0.5443], ["Bi", "4c", 0.2412, 0.4961, 0.8152], ["Se", "2a", 0, 0.4875, 0], ["Se", "4c", 0.1304, 0.9728, 0.9177], ["O", "2b", 0, 0.2064, 0.5], ["O", "2b", 0, 0.7231, 0.5], ["O", "4c", 0.0201, 0.3278, 0.8553], ["O", "4c", 0.0526, 0.6543, 0.079], ["O", "4c", 0.0798, 0.9031, 0.7759], ["O", "4c", 0.1007, 0.274, 0.3942], ["O", "4c", 0.1077, 0.7578, 0.4154], ["O", "4c", 0.1127, 0.0972, 0.0794], ["O", "4c", 0.1686, 0.7366, 0.9735], ["O", "4c", 0.1739, 0.1518, 0.8371], ["O", "4c", 0.1771, 0.5726, 0.6336], ["O", "4c", 0.2207, 0.7593, 0.3395], ["O", "4c", 0.2235, 0.2758, 0.3129]], "relaxed_in": "r²SCAN", "starting_structure": "a guess, made by putting other elements into another crystal's structure, and relaxing or resizing it with learned potentials"}, "values": {"host_band_gap_eV": 3.91, "stable_charges": [1], "further_charges_may_be_stable": true, "transition_levels": []}, "ground_state": {"method": "r²SCAN", "program": "our DFT code", "energy_above_hull_meV_per_atom": 0, "magnetic_order": "none"}, "notes_on_the_results": {"notes": ["VASP then ran HSE06 on four of the defect's structures and on the perfect cell, with the atoms held. Those are the states that were stable in r²SCAN or might become so, and the hybrid hasn't tested any other charge. The valence-band top is the perfect cell's highest level, moved by r²SCAN's step from its k-point to the true top, and the gap of 3.9 eV is HSE06's by our DFT code. These values leave out spin–orbit coupling, which narrows the ground state's gap by 0.28 eV.", "The study in r²SCAN has these doubts. A charge more negative than 0 would be unusual for this defect, and isn't counted. Whether a charge more negative than +1 is stable isn't known, since that turns on an energy that this method can't give. The hybrid ran only on its structures, so a level beside a charge of −1 isn't settled here either.", "As the Fermi level rises through the gap, the defect's charge seems to go from +1 to −1. (+1/−1) isn't settled, and came out 2.29 eV above the valence-band top and 1.62 eV below the conduction-band bottom. It takes more than one electron at once (negative U), and there the charge 0 lies 0.62 eV higher.", "Counting from the valence-band top, the study from r²SCAN's energies, in the same gap, has (+1/−1) at 2.14 eV. Not all of that study's levels are settled.", "At a charge of +1, it has 4 O at 2.13 to 2.22 Å. At a charge of −1, it has 4 O at 1.95 to 2.26 Å, and one O atom has moved 1.3 Å away from it.", "At a charge of −1, HSE06 leaves a force of 0.8 eV/Å, net of any in the perfect cell, on an atom, so that state might gain up to some tenths of an eV by relaxing.", "At a charge of −1 at least one starting structure didn't settle, or rearranged the whole cell, and is left out. At a charge of −1 the defect has more electrons than its kind usually holds. The extra electrons may be trapped on the host's atoms beside it, and no run shows whether they would be lower if trapped far away.", "The remaining notes are on the crystal's structure and ground state.", "The ground state's band edges weren't searched for again with spin–orbit coupling, so its gap with that may be too wide.", "Without spin–orbit coupling, a wide gap in r²SCAN of an oxide of Bi is typically within about 10% of the measured edge of absorption."], "on_the_method": {"known_error": "This sort of defect wasn't checked systematically, but donors' levels deeper than 0.1 eV were 0.3 eV from measured ones on average, and anion vacancies' 0.5 eV."}}, "run_times": {"this_property": ["Our DFT code, r²SCAN single point, 2 runs (37 atoms): 15 s (25 k-points) and 37 s (80 k-points) on 16 vCPUs (AMD EPYC).", "Our DFT code, HSE06 single point with band energies (37 atoms, 15 k-points, bands at 6 k-points): 19 min on 16 vCPUs (Intel Xeon).", "Our DFT code, r²SCAN single point with band energies (37 atoms, 36 k-points, bands at 4 k-points): 30 s on 16 vCPUs (Intel Xeon).", "Our DFT code, r²SCAN DFPT Γ-point phonons, permittivity and Born charges with their ground state (37 atoms, 25 k-points, further k-points of its own for the field's response): 4.6 min on 16 vCPUs (AMD EPYC).", "Our DFT code, r²SCAN DFPT Γ-point phonons with their ground state (37 atoms, 80 k-points): 14 min on 16 vCPUs (AMD EPYC).", "pydefect, finite-size charge corrections, 16 runs: 2 to 4 s each on 4 vCPUs (Intel Xeon), summing to 41 s.", "Its runs, timed or not, include those on the perfect crystal, and the semilocal search for the defect's structures."]}}